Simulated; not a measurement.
{"formula": "YPtAu2", "space_group": "Cmcm", "property": "Bader charges", "method": {"name": "r²SCAN, with Bader's analysis of the density", "program": "our DFT code", "known_error": "In our tests on over 100 crystals, our DFT code's and VASP's mean charges of an element differed by 0.01 e in the median, and by about 0.3 e at most, in perchlorates, where our DFT code's match a calculation with all the electrons."}, "notes": ["A Bader charge is not an oxidation state: in a salt it's usually smaller, and in an alloy it also counts how the atoms share the space.", "Our own script averages the atoms' charges, and gives any maximum of the density on a bond between two like atoms of a non-metal or metalloid to those atoms.", "Electrons between the atoms, as in an electride, count as an atom's unless the density has a maximum there.", "The values leave out spin–orbit coupling."], "structure": {"cell": {"a": 4.156, "b": 9.927, "c": 7.761}, "sites": [["Y", "4c", 0, 0.0627, 0.25], ["Pt", "4c", 0, 0.7667, 0.25], ["Au", "8f", 0, 0.3695, 0.0571]], "relaxed_in": "r²SCAN", "starting_structure": "a calculated one from the Alexandria database"}, "values": {"mean_charges_e": {"Y": 1.9, "Pt": -0.75, "Au": -0.57}, "mean_basin_volumes_Å3": {"Y": 14.8, "Pt": 20.5, "Au": 22.4}}, "ground_state": {"method": "r²SCAN", "program": "our DFT code", "energy_above_hull_meV_per_atom": 78, "magnetic_order": "none"}, "run_times": {"this_property": ["Our DFT code, r²SCAN single point with Bader charges (8 atoms, 600 k-points): 31 s on 4 vCPUs (AMD EPYC)."]}}